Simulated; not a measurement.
{"material": "amorphous SiO₂/largely crystalline HfO₂ with an oxide layer of 50% Nb and 50% Zr", "family": "dipole layers between amorphous silica and largely crystalline hafnia", "design": {"dopant": "Nb", "codopant": "Zr", "share": 50}, "added_cations_1e14_per_cm2": {"Nb": 3.63, "Zr": 3.63}, "method": "Learned potentials made this structure. NEP89 quenched the two films, and PET-MAD relaxed them, and then, with every mass set to 25 u, melted the middle of the stack at 5000 K, held it at 3200 K for 4.5 ps, cooled it to 1400 K in 9 ps and then to 100 K, and relaxed it. r²SCAN at 500 eV (PAW, Γ point, dipole correction) then relaxed it for up to 12 steps, towards 0.12 eV/Å. Atoms tagged 0 stayed where the potentials put them, and those tagged 2 moved as one body. The undoped stacks' and crystalline oxides' values were calculated beforehand in the DFT code, with the same PAW files. A threshold shift is the vacuum step of a blank, which is the same stack with a layer of HfO₂, less this stack's.", "check_against_measurements": "This method missed its check: for six elements, differences between mean shifts were 0.32 V off, where 0.25 was allowed and predicting no change gives 0.44. That supports a large change's direction, and not its size. The other quantities are unchecked. No measured shift was compared for Nb. No measured shift was compared for Zr.", "limits": "There is no silicon channel, gate metal or fixed charge, and the layer was put at the interface by hand. The potentials have no explicit long-range electrostatics. PET-MAD's energies favour large dipoles more than r²SCAN's do, so it probably exaggerates differences between layers. The slab's free faces can set its gap. The melt's height is fixed by an assumed volume for each oxide, which the added thickness mostly repeats.", "note": "This is one small glass. Its step scatters from glass to glass by 0.6 to 1.2 V, depending on the layer, so only the mean of many is a prediction. A state's shares are as the DFT code divides it among the atoms, and another division would give other shares.", "zero_of_the_shifts": "The blank only adds HfO₂ to HfO₂, which should shift nothing, yet its vacuum step lies 0.26 ± 0.05 V from that of the stack with no layer, for an unknown cause. So the zero of these shifts is unsure by about that much, and those from the blank were mostly more negative than the measured ones. This layer's mean shift is negative from the blank and positive from the stack with no layer, so the calculation doesn't show which way it moves a threshold.", "threshold_shift_of_all_cells_V": {"mean": -0.132, "standard_error": 0.067, "cells": 126, "mean_from_the_stack_with_no_layer": 0.133}, "r2SCAN": {"vacuum_step_hafnia_less_silica_eV": -1.403, "slab_gap_eV": 3.281, "highest_filled_state_shares": {"Si": 0.01, "O": 0.95, "Hf": 0.03, "Zr": 0.01, "Nb": 0.01}, "lowest_empty_state_shares": {"Si": 0.01, "O": 0.32, "Hf": 0.04, "Zr": 0.01, "Nb": 0.63}, "threshold_shift_V": 0.156, "largest_force_left_eV_per_angstrom": 0.063, "dopants": {"Nb": {"effective_coordination_number": 4.38, "oxygen_bond_angstrom": 1.914, "share_of_its_oxygens_on_Si": 0.33, "share_of_its_oxygens_on_Hf": 0.52}, "Zr": {"effective_coordination_number": 5.17, "oxygen_bond_angstrom": 2.074, "share_of_its_oxygens_on_Si": 0.3, "share_of_its_oxygens_on_Hf": 0.55}}, "Si_O_Si_bridges": 42, "oxygens_on_one_Si": 11, "O_O_bonds": 0}, "structure_from_the_learned_potentials": {"cell_angstrom": [10.5, 10.5, 29.0], "elements": "Si O O O O O O Si O Si O O Si O Si Si O O O O O O O Si O Si Si Si O Si O O Si O Si O O O Si Si O O O O O O Si Si O O O O O O Si Si O O O O O Si Si O O O O Si O Si O Si Hf O O Hf O O Hf Hf Hf O O Hf O O Hf O O O O O O Hf Hf O O Hf O O O O O O O O Hf O O Hf O O Hf Hf O O Hf O O O O O O Hf O Hf O O O Hf O O O Hf Hf Hf Hf O O O O O Hf Hf O O O Zr Zr O O O O O O O Nb O O O O Nb O O Zr Nb Nb O Zr O", "tags": "11101010101011101001100101010110001111101001011000011100110100110100000121111222111222112121221211121112111222122122121122212111121221212121222211111111111111111111111111", "positions_angstrom": [[7.208, 4.193, 11.727], [2.536, 10.302, 11.077], [0.538, 4.239, 11.495], [4.388, 4.452, 5.908], [0.491, 7.455, 15.652], [7.135, 4.186, 5.841], [2.334, 2.32, 11.64], [8.097, 5.47, 6.216], [6.771, 2.658, 11.964], [2.338, 1.19, 5.652], [6.456, 1.247, 9.67], [5.652, 2.505, 7.285], [3.994, 8.288, 8.278], [7.359, 6.71, 9.655], [10.008, 5.347, 12.089], [0.326, 8.301, 8.277], [8.154, 8.427, 11.398], [5.387, 7.601, 7.886], [7.51, 8.94, 6.819], [6.966, 0.056, 12.127], [8.324, 7.987, 16.425], [2.685, 3.723, 7.62], [7.8, 0.941, 7.41], [0.851, 2.724, 11.036], [9.202, 10.196, 5.264], [6.282, 1.268, 11.308], [0.176, 9.542, 5.595], [4.655, 5.465, 13.052], [9.549, 5.746, 5.516], [3.276, 1.234, 10.873], [9.732, 6.419, 10.912], [5.148, 8.707, 5.624], [6.307, 1.23, 8.057], [0.181, 9.492, 7.209], [2.421, 8.735, 10.637], [6.02, 5.231, 12.196], [9.377, 8.231, 9.032], [4.183, 6.966, 13.58], [7.322, 5.267, 8.928], [5.132, 10.328, 5.88], [8.59, 4.63, 12.456], [1.743, 5.409, 5.68], [5.978, 4.854, 8.122], [3.345, 4.732, 12.484], [0.517, 6.892, 7.487], [3.445, 1.729, 9.332], [7.458, 7.46, 15.174], [0.481, 6.482, 5.913], [0.49, 7.967, 5.127], [2.345, 2.781, 5.195], [3.814, 0.568, 5.335], [3.851, 8.352, 9.877], [2.877, 8.619, 7.3], [1.286, 2.033, 14.301], [2.765, 4.144, 6.05], [6.256, 7.944, 6.555], [7.503, 4.209, 10.125], [7.318, 8.443, 13.893], [8.501, 5.274, 7.792], [4.698, 1.094, 11.576], [6.557, 0.323, 5.217], [7.849, 10.387, 6.148], [7.905, 9.352, 12.674], [1.296, 8.574, 9.522], [1.267, 0.123, 5.023], [1.013, 2.575, 9.411], [5.297, 0.058, 7.506], [2.272, 2.344, 8.366], [1.971, 1.234, 7.236], [5.749, 4.013, 6.731], [7.004, 6.656, 5.936], [8.679, 7.46, 10.242], [10.011, 2.26, 23.542], [4.8, 0.468, 19.668], [7.21, 4.077, 20.332], [8.443, 4.041, 18.614], [7.265, 2.442, 18.452], [3.613, 4.009, 23.969], [2.17, 7.507, 22.447], [4.761, 5.757, 23.535], [0.724, 5.769, 19.877], [9.866, 9.62, 17.968], [9.968, 7.428, 19.644], [10.009, 5.759, 23.551], [6.011, 5.758, 21.95], [6.053, 0.507, 23.916], [0.539, 2.205, 19.895], [1.958, 3.994, 20.289], [8.861, 7.51, 23.977], [3.226, 7.659, 16.285], [8.864, 0.516, 23.977], [1.777, 0.489, 20.322], [8.862, 4.008, 23.972], [4.76, 9.254, 23.541], [0.601, 9.382, 19.783], [0.76, 9.252, 21.965], [10.222, 0.572, 15.668], [5.756, 2.252, 19.807], [8.298, 6.053, 14.843], [0.804, 4.011, 23.915], [9.925, 4.124, 19.919], [5.983, 7.049, 15.683], [2.454, 5.635, 14.969], [3.288, 9.256, 22.153], [7.396, 9.209, 18.694], [1.709, 2.41, 18.324], [3.152, 7.503, 18.415], [8.54, 2.26, 22.153], [0.804, 0.509, 23.915], [7.426, 7.509, 22.444], [7.21, 5.72, 18.339], [3.612, 7.507, 23.968], [10.012, 9.258, 23.552], [5.847, 5.714, 19.864], [8.539, 9.261, 22.166], [3.285, 5.758, 22.152], [0.733, 9.43, 16.371], [0.767, 2.258, 21.96], [4.646, 4.043, 19.79], [7.195, 0.623, 20.308], [0.759, 5.762, 21.963], [3.291, 2.256, 22.158], [6.054, 4.014, 23.915], [3.141, 3.86, 18.308], [3.613, 0.505, 23.971], [5.773, 9.172, 19.869], [2.579, 3.434, 16.291], [4.385, 5.62, 17.609], [6.536, 0.458, 17.254], [7.427, 0.51, 22.449], [7.158, 7.39, 20.317], [8.538, 5.76, 22.162], [6.052, 7.504, 23.911], [8.323, 0.576, 18.547], [7.424, 4.011, 22.443], [0.817, 2.29, 16.471], [4.76, 2.257, 23.548], [9.794, 0.566, 20.002], [6.014, 2.264, 21.965], [0.002, 4.043, 15.584], [0.803, 7.51, 23.925], [6.014, 9.253, 21.958], [2.175, 4.007, 22.443], [2.176, 0.506, 22.444], [0.216, 6.036, 13.412], [10.325, 1.742, 11.803], [4.58, 9.07, 18.118], [8.372, 7.486, 18.419], [1.994, 7.305, 13.827], [8.645, 2.218, 14.089], [2.127, 0.545, 16.458], [9.571, 5.619, 17.515], [4.548, 10.387, 15.592], [1.79, 9.303, 14.385], [9.714, 2.317, 17.963], [4.812, 4.712, 14.548], [9.993, 5.806, 15.633], [3.913, 2.122, 14.059], [9.298, 9.963, 13.222], [4.502, 2.266, 17.968], [1.987, 5.724, 18.334], [4.287, 6.212, 15.78], [1.743, 8.941, 18.129], [1.943, 7.541, 20.278], [2.734, 3.661, 14.135], [9.946, 1.205, 13.678], [4.772, 0.386, 17.385], [2.107, 7.827, 11.907], [2.98, 0.497, 14.606], [4.623, 7.345, 19.866]]}, "structure_after_r2SCAN": {"cell_angstrom": [10.5, 10.5, 29.0], "elements": "Si O O O O O O Si O Si O O Si O Si Si O O O O O O O Si O Si Si Si O Si O O Si O Si O O O Si Si O O O O O O Si Si O O O O O O Si Si O O O O O Si Si O O O O Si O Si O Si Hf O O Hf O O Hf Hf Hf O O Hf O O Hf O O O O O O Hf Hf O O Hf O O O O O O O O Hf O O Hf O O Hf Hf O O Hf O O O O O O Hf O Hf O O O Hf O O O Hf Hf Hf Hf O O O O O Hf Hf O O O Zr Zr O O O O O O O Nb O O O O Nb O O Zr Nb Nb O Zr O", "tags": "11101010101011101001100101010110001111101001011000011100110100110100000121111222111222112121221211121112111222122122121122212111121221212121222211111111111111111111111111", "positions_angstrom": [[7.324, 4.16, 11.65], [2.529, 10.311, 11.117], [0.695, 4.313, 11.477], [4.388, 4.452, 5.908], [0.649, 7.46, 15.492], [7.135, 4.186, 5.841], [2.361, 2.34, 11.596], [8.097, 5.47, 6.216], [6.758, 2.678, 11.935], [2.338, 1.19, 5.652], [6.452, 1.256, 9.663], [5.652, 2.505, 7.285], [3.986, 8.278, 8.25], [7.351, 6.663, 9.661], [10.082, 5.365, 12.037], [0.326, 8.301, 8.277], [8.14, 8.485, 11.27], [5.387, 7.601, 7.886], [7.51, 8.94, 6.819], [6.97, 0.083, 12.104], [8.614, 7.813, 16.106], [2.685, 3.723, 7.62], [7.8, 0.941, 7.41], [0.879, 2.782, 10.992], [9.202, 10.196, 5.264], [6.282, 1.284, 11.291], [0.176, 9.542, 5.595], [4.824, 5.492, 12.855], [9.549, 5.746, 5.516], [3.284, 1.226, 10.842], [9.744, 6.442, 10.887], [5.148, 8.707, 5.624], [6.307, 1.23, 8.057], [0.181, 9.492, 7.209], [2.425, 8.753, 10.612], [6.22, 5.299, 12.052], [9.359, 8.198, 8.972], [4.35, 6.977, 13.402], [7.334, 5.235, 8.916], [5.132, 10.328, 5.88], [8.732, 4.524, 12.358], [1.743, 5.409, 5.68], [5.978, 4.854, 8.122], [3.575, 4.706, 12.234], [0.517, 6.892, 7.487], [3.445, 1.701, 9.307], [7.546, 7.388, 14.963], [0.481, 6.482, 5.913], [0.49, 7.967, 5.127], [2.345, 2.781, 5.195], [3.814, 0.568, 5.335], [3.851, 8.422, 9.841], [2.856, 8.556, 7.272], [1.316, 2.12, 14.074], [2.765, 4.144, 6.05], [6.256, 7.944, 6.555], [7.607, 4.131, 10.048], [7.368, 8.43, 13.753], [8.501, 5.274, 7.792], [4.698, 1.069, 11.552], [6.557, 0.323, 5.217], [7.849, 10.387, 6.148], [7.937, 9.376, 12.566], [1.271, 8.635, 9.525], [1.267, 0.123, 5.023], [1.017, 2.614, 9.379], [5.297, 0.058, 7.506], [2.272, 2.344, 8.366], [1.971, 1.234, 7.236], [5.749, 4.013, 6.731], [7.004, 6.656, 5.936], [8.67, 7.447, 10.191], [10.066, 2.28, 23.162], [4.836, 0.49, 19.277], [7.272, 4.099, 19.955], [8.534, 4.052, 18.305], [7.368, 2.442, 18.106], [3.668, 4.029, 23.589], [2.226, 7.528, 22.067], [4.817, 5.777, 23.155], [0.743, 5.786, 19.457], [9.937, 9.578, 17.66], [10.03, 7.513, 19.468], [10.064, 5.779, 23.171], [6.066, 5.778, 21.57], [6.108, 0.527, 23.536], [0.58, 2.208, 19.544], [2.017, 4.042, 19.909], [8.917, 7.53, 23.597], [3.307, 7.644, 15.917], [8.92, 0.536, 23.597], [1.836, 0.51, 19.962], [8.918, 4.028, 23.592], [4.815, 9.275, 23.161], [0.667, 9.403, 19.45], [0.816, 9.273, 21.585], [10.316, 0.626, 15.484], [5.825, 2.265, 19.421], [8.292, 5.95, 14.598], [0.859, 4.031, 23.535], [9.981, 4.11, 19.641], [6.106, 7.092, 15.597], [2.615, 5.598, 14.698], [3.344, 9.276, 21.773], [7.456, 9.211, 18.246], [1.823, 2.397, 18.029], [3.237, 7.532, 18.125], [8.596, 2.28, 21.773], [0.86, 0.529, 23.535], [7.482, 7.53, 22.064], [7.327, 5.73, 17.979], [3.668, 7.527, 23.588], [10.067, 9.279, 23.172], [5.901, 5.733, 19.455], [8.595, 9.282, 21.786], [3.34, 5.778, 21.772], [0.854, 9.468, 16.104], [0.823, 2.278, 21.58], [4.722, 4.047, 19.483], [7.232, 0.586, 19.913], [0.814, 5.782, 21.583], [3.347, 2.276, 21.778], [6.109, 4.034, 23.536], [3.205, 3.886, 18.033], [3.669, 0.526, 23.592], [5.86, 9.215, 19.477], [2.649, 3.502, 16.016], [4.532, 5.683, 17.416], [6.544, 0.497, 16.897], [7.482, 0.53, 22.069], [7.232, 7.417, 19.934], [8.594, 5.781, 21.782], [6.108, 7.524, 23.531], [8.391, 0.572, 18.175], [7.479, 4.031, 22.063], [0.92, 2.367, 16.206], [4.815, 2.278, 23.168], [9.833, 0.571, 19.654], [6.069, 2.284, 21.585], [-0.002, 4.158, 15.494], [0.858, 7.53, 23.545], [6.069, 9.274, 21.578], [2.23, 4.027, 22.063], [2.232, 0.526, 22.064], [0.246, 6.074, 13.364], [10.293, 1.838, 11.689], [4.648, 9.09, 17.762], [8.502, 7.501, 18.182], [2.125, 7.326, 13.767], [8.653, 2.217, 14.01], [2.287, 0.602, 16.155], [9.801, 5.732, 17.467], [4.607, 10.305, 15.231], [1.811, 9.347, 14.168], [9.819, 2.334, 17.676], [4.995, 4.742, 14.35], [9.996, 5.919, 15.458], [4.014, 2.173, 13.914], [9.343, 9.975, 13.083], [4.587, 2.31, 17.628], [2.09, 5.756, 17.981], [4.437, 6.196, 15.554], [1.86, 8.998, 17.808], [2.023, 7.55, 19.899], [2.826, 3.672, 13.849], [9.955, 1.234, 13.546], [4.783, 0.414, 17.024], [2.162, 7.775, 11.831], [3.081, 0.499, 14.285], [4.709, 7.392, 19.552]]}, "run_times": ["melt and quench of 2 cells with the learned potential PET-MAD, 64 runs (170 atoms): 2,002 to 7,638 s each on 4 vCPUs (AMD EPYC, Intel Xeon).", "r²SCAN relaxation, 128 runs (170 atoms): 120 to 1,322 s each on 16 vCPUs (AMD EPYC, Intel Xeon).", "HSE06 single point, 4 runs (170 atoms): 693 to 792 s each on 16 vCPUs (AMD EPYC)."]}